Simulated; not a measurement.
{"formula": "SrLa7Cu3ZnO16", "space_group": "P1", "property": "band gap", "method": {"name": "HSE06, without phonons or spin–orbit coupling", "program": "dft", "known_error": "In our tests on nine magnetic oxides of copper, HSE06's gap was always wider than the measured one, by 1.4 eV on average."}, "notes": ["HSE06 can hold up moments and open a false gap in a compound of more than divalent copper that is really a metal.", "The remaining notes are on the crystal's structure and ground state.", "r²SCAN can choose the wrong magnetic order, or give one to a crystal that really has none."], "values": {"band_gap_eV": 0.42, "gap_type": null, "least_direct_gap_eV": null, "sizes_of_the_largest_moments_within_atomic_spheres_μB": {"Cu": 0.69}}, "structure": {"cell": {"a": 5.413, "b": 7.099, "c": 10.347, "alpha": 72.48, "beta": 89.83, "gamma": 89.75}, "sites": [["Sr", "1a", 0.003, -0.0001, -0.0007], ["La", "1a", 0.0092, 0.9156, 0.6412], ["La", "1a", 0.0117, 0.4245, 0.1359], ["La", "1a", 0.4909, 0.6711, 0.8898], ["La", "1a", 0.4912, 0.1742, 0.3892], ["La", "1a", 0.5165, 0.2427, 0.7559], ["La", "1a", 0.5156, 0.759, 0.2427], ["La", "1a", 0.9968, 0.5013, 0.4985], ["Cu", "1a", 0.0029, 0.9666, 0.3163], ["Cu", "1a", 0.0043, 0.4571, 0.8223], ["Cu", "1a", 0.5052, 0.2099, 0.0688], ["Zn", "1a", 0.5036, 0.7016, 0.5657], ["O", "1a", 0.0448, 0.7229, 0.9078], ["O", "1a", 0.0493, 0.2392, 0.4115], ["O", "1a", 0.248, 0.8295, 0.4364], ["O", "1a", 0.2496, 0.5629, 0.6915], ["O", "1a", 0.2589, 0.084, 0.1948], ["O", "1a", 0.2601, 0.3286, 0.9409], ["O", "1a", 0.463, 0.4908, 0.1602], ["O", "1a", 0.4649, 0.9757, 0.6596], ["O", "1a", 0.5268, 0.9368, 0.9776], ["O", "1a", 0.5355, 0.4487, 0.4791], ["O", "1a", 0.7503, 0.1054, 0.201], ["O", "1a", 0.7501, 0.3485, 0.9479], ["O", "1a", 0.7567, 0.857, 0.4455], ["O", "1a", 0.7576, 0.5912, 0.7002], ["O", "1a", 0.9531, 0.186, 0.7189], ["O", "1a", 0.9548, 0.6776, 0.2339]], "relaxed_in": "r²SCAN", "starting_structure": "a calculated one from the Alexandria database"}, "ground_state": {"method": "r²SCAN", "program": "dft", "energy_above_hull_meV_per_atom": 25, "band_gap_eV": 0.37, "magnetic_order": "antiferromagnetic"}, "notes_on_the_results": {"notes": ["Whether the gap is direct is left open, since the calculated cell, of 56 atoms, is nearly 8 copies of a smaller one, whose bands it folds together.", "The remaining notes are on the crystal's structure and ground state.", "Against the structure on which the magnetic orders were first compared, the lowest one's relaxation shifts atoms by up to 0.06 Å."]}, "run_times": {"this_property": ["HSE06 single point with band energies (56 atoms, 8 k-points, bands at 6 k-points, spin-polarised): 5.4 min on 32 vCPUs (AMD EPYC).", "PBEsol+U single point, 2 runs (56 atoms, 4 k-points, spin-polarised): 29 to 42 s each on 4 vCPUs (AMD EPYC).", "PBEsol+U search for the lowest filling of the orbitals (56 atoms, 4 k-points, spin-polarised, light settings): 2.5 min on 16 vCPUs (AMD EPYC).", "HSE06 single point with band energies (56 atoms, 8 k-points, bands at 6 k-points, spin-polarised): 64 min on 32 vCPUs (AMD EPYC).", "Together these used 38 vCPU-hours."]}}